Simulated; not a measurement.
{"formula": "SrRu(BO3)2", "space_group": "R-3", "property": "magnetic ordering temperature, exchange couplings and magnons", "method": {"name": "r²SCAN fit to collinear orders' energies, with a classical Monte Carlo", "program": "The DFT code and UppASD 6.0.2", "known_error": "On insulators in our tests, it came within a quarter of the measured ordering temperature for 8 of 17, and was mostly too high."}, "notes": ["The couplings are from the energies of collinear orders, with the relaxed crystal held. 18 runs were made, in cells of up to 40 atoms. The k-meshes have 48 to 98 points. The order's distortion, which is averaged out of the structure, is left out of these runs too. It lowers the calculated order, so the model can understate that order's stability and its ordering temperature.", "The Curie–Weiss temperature is much rougher than an ordering temperature, and can have the wrong sign where couplings compete.", "With the same couplings, quantum spins S would have mean-field and Curie–Weiss temperatures (S + 1)/S times as large as these classical ones.", "The remaining notes are on the crystal's structure and ground state.", "r²SCAN can choose the wrong magnetic order, or give one to a crystal that really has none."], "caution": "Some of these results are doubtful; see the notes after them.", "values": {"neel_temperature_K": null}, "structure": {"cell": {"a": 4.891, "c": 16.62}, "sites": [["Sr", "3a", 0, 0, 0], ["Ru", "3b", 0, 0, 0.5], ["B", "6c", 0, 0, 0.2324], ["O", "18f", 0.0315, 0.4133, 0.9033]], "relaxed_in": "r²SCAN", "starting_structure": "a calculated one from the Open Quantum Materials Database"}, "ground_state": {"method": "r²SCAN", "program": "dft", "energy_above_hull_meV_per_atom": 71, "magnetic_order": "antiferromagnetic"}, "notes_on_the_results": {"notes": ["Those differ slightly, which adds to the error of any difference between the runs, and can by itself fail a check.", "The fit is too poor for any of the figures below to be given as a value. Such a misfit comes from couplings of more than two spins, from orbitals that are filled differently in different orders, or from longer couplings than could be fitted.", "They are fitted to E = −Σ J e·e over pairs of unit vectors, so a positive J favours parallel spins. There are 6 couplings, out to 9.3 Å, which take in those of longer bonds. Of the couplings, 4 are too small to tell from none, and taken as none. The fit misses the energies by 0.72 meV per spin, where those energies span 7.6 meV per spin. The spins are Ru 2.0 μB, by the orders' net moments.", "The chief couplings in meV, each with the first atom's number of such neighbours and how their spins lie: Ru–Ru −0.91 (6 at 4.89 Å, 67% opposed), −0.64 (6 at 8.47 Å, 67% opposed).", "All of one atom's couplings add up to: Ru +3.09 meV. In such a sum each counts as positive where it favours this order. In the model, parallel spins lie 6.2 meV per spin above this order, with the structure held.", "In the model this order is stable against every small turn, so no spiral, canting or other order lies lower.", "In a classical Monte Carlo (UppASD) it orders at 4.4 K, against 12 K in mean field. In one direction its order has next to no stiffness, since its layers or chains are hardly coupled or since couplings cancel, and a lone layer or chain of such spins never quite orders. So the Monte Carlo's figure is only an estimate: the temperature at which the order spreads across the finite sample that was simulated, or across one of its layers. Whether and where the real crystal orders would depend on its anisotropy and on quantum fluctuations, which are left out. Couplings that oppose this order cancel 50% of those that favour it. The Monte Carlo's figure is sensitive to errors in that share. The Curie–Weiss temperature is −36 K for these classical spins.", "Magnons, by UppASD's linear spin-wave theory without anisotropy: their band is 4.3 meV wide, and long waves travel at 4.1 km/s in the fastest direction. The long waves' speed in the slowest direction couldn't be settled.", "The remaining notes are on the crystal's structure and ground state.", "In its magnetic order, a distortion strains the crystal by up to 2.2% and shifts atoms by up to 0.04 Å, which is averaged out in the structure that is given.", "Without a U, the gap in r²SCAN of a compound with moments on an open d shell can be several times too narrow.", "The ground state leaves out spin–orbit coupling, which is strong on Ru, and can change or remove the moments, and with them the order and any gap."]}, "run_times": {"this_property": ["r²SCAN single point, 17 runs (spin-polarised): from 7 s (20 atoms, 98 k-points) to 47 s (40 atoms, 48 k-points) on 16 vCPUs, summing to 7.8 min.", "r²SCAN single point (20 atoms, 98 k-points, spin-polarised): 14 s on 16 vCPUs (AMD EPYC).", "UppASD, classical Heisenberg Monte Carlo temperature scan with the model's ground state and spin waves (2 spins and 12 couplings per cell, supercells of some thousands of spins): 23 s on 16 vCPUs (AMD EPYC).", "Together these used 2.2 vCPU-hours."]}}